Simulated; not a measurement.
{"material": "WC on Ge(001)", "family": "metallic compounds on silicon and germanium", "design": {"semiconductor": "Ge", "face": "(001)", "contact": "WC"}, "name": "WC on Ge(001)", "semiconductor": "Ge", "semiconductor_face": "(001)", "contact": "WC", "contact_structure": "WC type", "contact_space_group": "P-6m2", "spin": "none, so any magnetic order is left out", "terminating_element": null, "segregated_element": null, "method": "Periodic cells of alternating semiconductor and contact, each with two interfaces and its own orientation of the contact, which takes the strain. The learned potential PET-MAD chose each cell's endings and arrangement. Our DFT code then relaxed all but the semiconductor's middle in r²SCAN (PAW, 480 eV). A barrier joins r²SCAN's Fermi level to the bulk's HSE06 band edges through the electrostatic potential in that middle, with spin–orbit coupling in the valence edge. It and the interface energy are means of the cell's two interfaces. The interface energy is against the bulk semiconductor and the strained contact, whose strain energy is the learned potential's, at the chemical potentials given, which are in the middle of any range that is left free, and against the pure element for any added atoms. That with no reservoir has each cell at the potentials that favour it least, of those that the two crystals allow. A relaxation has settled once its forces are under 0.12 eV/Å and the next step promises under 0.03 eV, or once they are under 0.35 eV/Å and two steps have gained under 0.03 eV.", "check_against_measurements": {"summary": "This method failed its comparison with measurements on such contacts. Against published barriers of 12 compound contacts on Si and Ge, half of them sputtered nitrides and most with one reading, it was 0.30 eV off (root mean square). The difference between two contacts was 0.36 eV off, which is worse than the 0.26 eV of predicting none, and had the right sign in only 7 of 18 pairs that differ by 0.2 eV or more. Three of the nitrides, including the worst miss, had an amorphous layer at the interface, which the calculation lacks, but it fails without them too. SiGe and interface energies are unchecked. So these values are this method's, and aren't known to be a real contact's.", "properties": {}}, "known_limit": "In the comparison with measurements, six of the seven contacts on Ge whose electron barriers were calculated under 0.35 eV measure 0.49 to 0.60 eV. So a low calculated electron barrier on Ge, or a high one for holes, is probably not a real contact's.", "notes": ["every interface is clean and at 0 K; the search lets the outer 3 to 4 Å of each crystal mix, which for a reactive metal can take up most or all of the contact, as that may be only 11 Å thick", "the search is short and can miss the lowest arrangement, and the barriers have no image lowering or band bending", "the k-mesh is shifted to leave out the zone's centre, so states at a band's very edge aren't sampled; a negative barrier means that the Fermi level lies in the band, and its size is rough", "VASP supplied the band edges' small steps from the k-mesh to the true extrema, and the spin–orbit shift"], "caution": "Some of these results are doubtful; see the notes after them.", "electron_barrier_eV": 0.43, "hole_barrier_eV": 0.22, "hse06_band_gap_eV": 0.65, "interface_energy_J_per_m2": 2.51, "interface_energy_with_no_reservoir_J_per_m2": 2.64, "values_are": "means over the cells", "cells_without_a_result": 0, "barrier_standard_error_eV": 0.1, "barrier_standard_error_is": "from the difference between a cell's two interfaces", "chemical_potentials_against_the_elements_eV": {"Ge": 0.0, "W": -0.23, "C": -0.23}, "cells": [{"contact_face": "(10-10)", "contact_strains_percent": [0.1, -2.6], "area_angstrom2": 64.4, "formula": "C41Ge64W49", "electron_barrier_eV": 0.43, "hole_barrier_eV": 0.22, "interface_energy_J_per_m2": 2.57, "rough_electron_barriers_at_the_semiconductors_upper_and_lower_faces_from_the_field_in_its_middle_eV": [0.63, 0.24], "k_mesh": [4, 4, 1], "largest_force_eV_per_angstrom": 0.058, "relaxation_settled": true, "thickest_mixed_layer_angstrom": 0.0, "contact_atoms": 90, "contact_atoms_over_3.6_angstrom_from_the_semiconductors": 68, "structure_from_the_learned_potential": {"lattice_angstrom": [[8.027, 0.0, 0.0], [0.0, 8.027, 0.0], [0.98, 3.001, 37.832]], "species": ["W", "W", "W", "W", "W", "W", "W", "W", "C", "C", "C", "C", "C", "C", "C", "C", "W", "W", "W", "W", "W", "W", "W", "W", "C", "W", "Ge", "Ge", "Ge", "Ge", "Ge", "Ge", "Ge", "Ge", "Ge", "Ge", "Ge", "Ge", "Ge", "Ge", "Ge", "Ge", "Ge", "Ge", "Ge", "Ge", "Ge", "Ge", "Ge", "Ge", "Ge", "Ge", "Ge", "Ge", "Ge", "Ge", "Ge", "Ge", "Ge", "Ge", "Ge", "Ge", "Ge", "Ge", "Ge", "Ge", "Ge", "Ge", "Ge", "Ge", "Ge", "Ge", "Ge", "Ge", "Ge", "Ge", "Ge", "Ge", "Ge", "Ge", "Ge", "Ge", "Ge", "Ge", "Ge", "Ge", "Ge", "Ge", "Ge", "Ge", "W", "W", "W", "W", "W", "W", "W", "W", "C", "C", "C", "C", "C", "C", "C", "C", "W", "W", "W", "W", "W", "W", "W", "W", "C", "C", "C", "C", "C", "C", "C", "C", "W", "W", "W", "W", "W", "W", "W", "W", "C", "C", "C", "C", "C", "C", "C", "C", "W", "W", "W", "W", "W", "W", "W", "W", "C", "C", "C", "C", "C", "C", "C", "C"], "cartesian_positions_angstrom": [[1.006, 3.005, -14.37], [7.033, 5.03, -14.37], [3.01, 1.003, -14.359], [5.029, 7.032, -14.358], [7.028, 1.003, -14.358], [1.012, 7.032, -14.358], [3.025, 5.022, -14.345], [5.014, 3.013, -14.344], [1.018, 5.035, -13.534], [7.022, 2.996, -13.533], [5.043, 0.991, -13.483], [2.998, 7.042, -13.484], [7.039, 7.03, -13.482], [1.001, 1.003, -13.482], [3.015, 2.984, -13.464], [5.026, 5.048, -13.462], [1.97, 4.006, -11.905], [6.07, 4.027, -11.903], [1.967, 0.013, -11.846], [3.976, 1.861, -11.836], [6.074, 8.02, -11.844], [4.061, 6.17, -11.836], [8.036, 5.974, -11.834], [8.03, 2.055, -11.831], [8.035, 4.017, -11.218], [4.013, 4.018, -10.094], [2.079, 6.071, -10.063], [5.947, 1.971, -10.061], [5.988, 6.069, -10.029], [2.043, 1.973, -10.029], [6.004, 0.007, -8.597], [2.053, 8.034, -8.597], [6.091, 4.029, -8.488], [1.957, 4.01, -8.479], [8.04, 8.03, -7.202], [4.026, 0.001, -7.135], [4.025, 4.011, -7.073], [8.033, 4.016, -7.045], [4.014, 6.046, -5.689], [4.015, 1.98, -5.686], [0.001, 6.075, -5.695], [0.001, 1.957, -5.693], [6.02, 2.007, -4.257], [6.02, 6.02, -4.257], [2.007, 2.007, -4.257], [2.007, 6.02, -4.257], [6.02, 4.013, -2.838], [6.02, 8.027, -2.838], [2.007, 4.013, -2.838], [2.007, 8.027, -2.838], [0.0, 0.0, -1.419], [0.0, 4.013, -1.419], [4.013, 0.0, -1.419], [4.013, 4.013, -1.419], [0.0, 2.007, 0.0], [0.0, 6.02, 0.0], [4.013, 2.007, 0.0], [4.013, 6.02, 0.0], [2.007, 6.02, 1.419], [2.007, 2.007, 1.419], [6.02, 6.02, 1.419], [6.02, 2.007, 1.419], [2.007, 8.027, 2.838], [2.007, 4.013, 2.838], [6.02, 8.027, 2.838], [6.02, 4.013, 2.838], [4.013, 4.013, 4.257], [4.013, 0.0, 4.257], [8.027, 4.013, 4.257], [8.027, 0.0, 4.257], [4.007, 6.02, 5.685], [4.008, 2.006, 5.685], [8.024, 6.02, 5.686], [8.024, 2.006, 5.685], [2.001, 2.0, 7.116], [2.001, 6.017, 7.116], [6.014, 2.0, 7.113], [6.014, 6.017, 7.113], [2.004, 4.007, 8.532], [2.005, 8.02, 8.542], [6.018, 4.007, 8.531], [6.019, 8.02, 8.54], [4.011, 4.008, 9.954], [-0.003, 4.009, 9.955], [-0.002, -0.004, 9.966], [4.012, 8.021, 9.967], [8.007, 6.01, 11.458], [3.995, 6.011, 11.459], [3.995, 2.008, 11.458], [8.008, 2.008, 11.459], [1.993, 6.015, 13.284], [6.006, 2.003, 13.284], [6.006, 6.015, 13.284], [1.993, 2.003, 13.285], [8.012, 8.022, 13.318], [3.999, 8.022, 13.318], [3.999, 4.009, 13.322], [8.012, 4.009, 13.322], [1.992, 8.022, 14.098], [6.006, 8.022, 14.098], [6.006, 4.009, 14.1], [1.993, 4.009, 14.1], [3.999, 2.001, 14.191], [8.012, 2.001, 14.191], [3.999, 6.016, 14.191], [8.012, 6.016, 14.191], [2.99, 7.021, 15.813], [7.003, 7.021, 15.813], [5.008, 0.997, 15.814], [7.003, 3.007, 15.814], [0.995, 0.996, 15.814], [5.008, 5.01, 15.814], [0.995, 5.01, 15.814], [2.99, 3.008, 15.814], [7.01, 5.012, 16.681], [5.001, 3.005, 16.681], [7.01, 0.999, 16.68], [5.001, 7.018, 16.681], [2.997, 5.013, 16.681], [0.988, 3.005, 16.681], [2.997, 0.999, 16.68], [0.988, 7.018, 16.68], [8.012, 8.022, 18.373], [6.005, 6.016, 18.374], [8.011, 4.009, 18.372], [6.005, 2.002, 18.374], [3.999, 8.022, 18.372], [1.992, 6.016, 18.374], [3.998, 4.009, 18.373], [1.992, 2.002, 18.373], [8.01, 6.015, 19.233], [6.004, 4.008, 19.233], [8.011, 2.002, 19.233], [6.004, 8.021, 19.234], [3.998, 6.016, 19.234], [1.991, 4.008, 19.232], [3.998, 2.002, 19.233], [1.992, 8.022, 19.233], [0.989, 1.0, 20.918], [7.005, 7.018, 20.923], [0.986, 5.011, 20.918], [7.006, 3.006, 20.919], [5.001, 0.999, 20.922], [2.996, 7.02, 20.922], [5.0, 5.012, 20.922], [2.995, 3.006, 20.919], [0.986, 7.018, 21.776], [7.001, 5.01, 21.78], [0.986, 3.005, 21.775], [7.005, 1.0, 21.78], [5.0, 7.018, 21.788], [2.994, 5.01, 21.78], [5.0, 3.005, 21.78], [2.999, 1.0, 21.779]]}, "structure_relaxed_in_r2scan": {"lattice_angstrom": [[8.027, 0.0, 0.0], [0.0, 8.027, 0.0], [0.994, 3.011, 37.943]], "species": ["W", "W", "W", "W", "W", "W", "W", "W", "C", "C", "C", "C", "C", "C", "C", "C", "W", "W", "W", "W", "W", "W", "W", "W", "C", "W", "Ge", "Ge", "Ge", "Ge", "Ge", "Ge", "Ge", "Ge", "Ge", "Ge", "Ge", "Ge", "Ge", "Ge", "Ge", "Ge", "Ge", "Ge", "Ge", "Ge", "Ge", "Ge", "Ge", "Ge", "Ge", "Ge", "Ge", "Ge", "Ge", "Ge", "Ge", "Ge", "Ge", "Ge", "Ge", "Ge", "Ge", "Ge", "Ge", "Ge", "Ge", "Ge", "Ge", "Ge", "Ge", "Ge", "Ge", "Ge", "Ge", "Ge", "Ge", "Ge", "Ge", "Ge", "Ge", "Ge", "Ge", "Ge", "Ge", "Ge", "Ge", "Ge", "Ge", "Ge", "W", "W", "W", "W", "W", "W", "W", "W", "C", "C", "C", "C", "C", "C", "C", "C", "W", "W", "W", "W", "W", "W", "W", "W", "C", "C", "C", "C", "C", "C", "C", "C", "W", "W", "W", "W", "W", "W", "W", "W", "C", "C", "C", "C", "C", "C", "C", "C", "W", "W", "W", "W", "W", "W", "W", "W", "C", "C", "C", "C", "C", "C", "C", "C"], "cartesian_positions_angstrom": [[0.999, 3.002, -14.48], [7.029, 5.021, -14.48], [3.004, 1.001, -14.47], [5.024, 7.022, -14.47], [7.019, 1.001, -14.468], [1.008, 7.022, -14.469], [3.017, 5.016, -14.46], [5.011, 3.007, -14.459], [1.016, 5.035, -13.634], [7.011, 2.987, -13.634], [5.031, 0.986, -13.572], [2.996, 7.037, -13.573], [7.024, 7.026, -13.58], [1.003, 0.997, -13.579], [3.008, 2.998, -13.574], [5.02, 5.025, -13.575], [1.986, 4.001, -11.986], [6.045, 4.024, -11.986], [1.968, 0.012, -11.948], [3.927, 1.853, -11.915], [6.059, 8.008, -11.949], [4.1, 6.17, -11.914], [7.99, 5.975, -11.92], [8.068, 2.05, -11.92], [8.028, 4.012, -11.338], [4.018, 4.014, -10.235], [2.09, 6.062, -10.151], [5.936, 1.959, -10.156], [6.04, 6.09, -10.036], [1.986, 1.934, -10.036], [6.0, 0.042, -8.554], [2.034, 7.985, -8.554], [6.065, 4.005, -8.533], [1.961, 4.016, -8.535], [8.029, 8.027, -7.172], [4.016, 0.001, -7.125], [4.012, 4.013, -7.107], [8.026, 4.012, -7.062], [4.02, 6.037, -5.692], [4.007, 1.989, -5.691], [-0.008, 6.058, -5.689], [0.009, 1.968, -5.688], [6.02, 2.007, -4.257], [6.02, 6.02, -4.257], [2.007, 2.007, -4.257], [2.007, 6.02, -4.257], [6.02, 4.013, -2.838], [6.02, 8.027, -2.838], [2.007, 4.013, -2.838], [2.007, 8.027, -2.838], [0.0, 0.0, -1.419], [0.0, 4.013, -1.419], [4.013, 0.0, -1.419], [4.013, 4.013, -1.419], [0.0, 2.007, 0.0], [0.0, 6.02, 0.0], [4.013, 2.007, 0.0], [4.013, 6.02, 0.0], [2.007, 6.02, 1.419], [2.007, 2.007, 1.419], [6.02, 6.02, 1.419], [6.02, 2.007, 1.419], [2.007, 8.027, 2.838], [2.007, 4.013, 2.838], [6.02, 8.027, 2.838], [6.02, 4.013, 2.838], [4.013, 4.013, 4.257], [4.013, 0.0, 4.257], [8.027, 4.013, 4.257], [8.027, 0.0, 4.257], [4.011, 6.02, 5.683], [4.011, 2.007, 5.683], [8.024, 6.02, 5.684], [8.025, 2.007, 5.684], [2.004, 2.007, 7.113], [2.004, 6.019, 7.113], [6.017, 2.007, 7.113], [6.017, 6.019, 7.113], [2.002, 4.013, 8.542], [2.002, 8.026, 8.54], [6.016, 4.013, 8.542], [6.016, 8.026, 8.54], [4.008, 4.012, 9.963], [-0.005, 4.013, 9.963], [-0.005, -0.0, 9.96], [4.008, 8.026, 9.96], [8.02, 6.021, 11.491], [4.006, 6.02, 11.491], [4.006, 2.004, 11.492], [8.019, 2.004, 11.491], [1.999, 6.019, 13.355], [6.012, 2.005, 13.355], [6.012, 6.019, 13.355], [1.999, 2.005, 13.356], [8.018, 8.025, 13.354], [4.005, 8.025, 13.354], [4.005, 4.012, 13.352], [8.019, 4.012, 13.352], [1.999, 8.025, 14.14], [6.012, 8.025, 14.14], [6.012, 4.012, 14.14], [1.998, 4.012, 14.14], [4.005, 2.006, 14.211], [8.019, 2.006, 14.211], [4.005, 6.019, 14.211], [8.019, 6.018, 14.211], [3.0, 7.024, 15.866], [7.013, 7.024, 15.866], [5.01, 1.0, 15.865], [7.013, 3.01, 15.866], [0.997, 1.0, 15.866], [5.01, 5.013, 15.865], [0.997, 5.013, 15.866], [3.0, 3.01, 15.866], [7.018, 5.014, 16.718], [5.005, 3.009, 16.718], [7.018, 1.002, 16.718], [5.005, 7.023, 16.717], [3.005, 5.015, 16.718], [0.992, 3.009, 16.717], [3.005, 1.002, 16.718], [0.992, 7.022, 16.717], [8.018, 8.025, 18.405], [6.011, 6.018, 18.402], [8.018, 4.012, 18.405], [6.012, 2.006, 18.404], [4.006, 8.026, 18.404], [1.998, 6.019, 18.403], [4.005, 4.012, 18.405], [1.999, 2.005, 18.403], [8.017, 6.018, 19.254], [6.011, 4.013, 19.254], [8.018, 2.005, 19.254], [6.012, 8.025, 19.253], [4.005, 6.019, 19.254], [1.998, 4.013, 19.254], [4.005, 2.005, 19.254], [1.999, 8.025, 19.254], [0.996, 1.003, 20.936], [7.013, 7.022, 20.939], [0.994, 5.014, 20.936], [7.014, 3.009, 20.937], [5.009, 1.003, 20.938], [3.003, 7.022, 20.939], [5.008, 5.014, 20.938], [3.002, 3.008, 20.937], [0.995, 7.022, 21.788], [7.01, 5.016, 21.795], [0.994, 3.009, 21.798], [7.016, 1.003, 21.79], [5.008, 7.022, 21.799], [3.0, 5.014, 21.79], [5.008, 3.009, 21.793], [3.007, 1.001, 21.795]]}}, {"contact_face": "(10-10)", "contact_strains_percent": [0.1, -2.6], "area_angstrom2": 80.5, "formula": "C49Ge79W50", "electron_barrier_eV": 0.43, "hole_barrier_eV": 0.22, "interface_energy_J_per_m2": 2.45, "rough_electron_barriers_at_the_semiconductors_upper_and_lower_faces_from_the_field_in_its_middle_eV": [0.38, 0.49], "k_mesh": [4, 4, 1], "largest_force_eV_per_angstrom": 0.084, "relaxation_settled": true, "thickest_mixed_layer_angstrom": 0.0, "contact_atoms": 99, "contact_atoms_over_3.6_angstrom_from_the_semiconductors": 62, "structure_from_the_learned_potential": {"lattice_angstrom": [[4.013, 8.027, 0.0], [-8.027, 4.013, 0.0], [0.163, 2.66, 35.415]], "species": ["C", "C", "C", "C", "C", "C", "C", "C", "C", "C", "W", "W", "W", "W", "W", "W", "W", "W", "W", "W", "C", "C", "C", "C", "C", "C", "C", "C", "C", "Ge", "Ge", "Ge", "Ge", "Ge", "Ge", "Ge", "Ge", "Ge", "Ge", "Ge", "Ge", "Ge", "Ge", "Ge", "Ge", "Ge", "Ge", "Ge", "Ge", "Ge", "Ge", "Ge", "Ge", "Ge", "Ge", "Ge", "Ge", "Ge", "Ge", "Ge", "Ge", "Ge", "Ge", "Ge", "Ge", "Ge", "Ge", "Ge", "Ge", "Ge", "Ge", "Ge", "Ge", "Ge", "Ge", "Ge", "Ge", "Ge", "Ge", "Ge", "Ge", "Ge", "Ge", "Ge", "Ge", "Ge", "Ge", "Ge", "Ge", "Ge", "Ge", "Ge", "Ge", "Ge", "Ge", "Ge", "Ge", "Ge", "Ge", "Ge", "Ge", "Ge", "Ge", "Ge", "Ge", "Ge", "Ge", "Ge", "W", "W", "W", "W", "W", "W", "W", "W", "W", "W", "C", "C", "C", "C", "C", "C", "C", "C", "C", "C", "W", "W", "W", "W", "W", "W", "W", "W", "W", "W", "C", "C", "C", "C", "C", "C", "C", "C", "C", "C", "W", "W", "W", "W", "W", "W", "W", "W", "W", "W", "C", "C", "C", "C", "C", "C", "C", "C", "C", "C", "W", "W", "W", "W", "W", "W", "W", "W", "W", "W"], "cartesian_positions_angstrom": [[-0.248, 1.124, -15.736], [0.147, 3.953, -15.729], [0.558, 6.768, -15.716], [0.945, 9.57, -15.704], [-5.468, 4.743, -15.698], [-5.063, 7.566, -15.699], [-2.256, 7.166, -15.69], [-2.657, 4.344, -15.69], [-4.67, 10.358, -15.692], [-1.858, 9.967, -15.674], [0.361, 5.356, -14.074], [3.555, 7.766, -14.062], [0.762, 8.196, -14.051], [-0.056, 2.534, -14.037], [-5.28, 6.161, -14.024], [-2.438, 5.751, -14.009], [-4.868, 8.928, -14.006], [-2.841, 2.954, -13.967], [-5.674, 3.356, -13.96], [-2.061, 8.553, -13.955], [-1.656, 1.289, -13.334], [-6.888, 4.95, -13.29], [-0.806, 6.952, -13.245], [-1.204, 4.161, -13.246], [1.519, 3.787, -13.241], [-3.315, 10.166, -13.212], [-0.444, 9.771, -13.193], [-3.675, 7.3, -13.178], [-4.053, 4.603, -13.17], [0.15, 3.976, -11.697], [-3.939, 5.963, -11.622], [0.054, 1.18, -11.503], [-3.953, 10.546, -11.34], [-0.091, 6.917, -11.342], [-0.068, 9.505, -11.262], [-5.98, 5.947, -10.045], [1.975, 6.098, -10.055], [-1.957, 1.922, -10.03], [-2.02, 6.091, -9.971], [-2.019, 10.06, -9.839], [2.007, 4.009, -8.662], [-1.976, 3.994, -8.635], [2.022, 8.023, -8.495], [-5.934, 4.054, -8.468], [-2.105, 8.032, -8.462], [0.018, 4.014, -7.188], [-3.928, 4.007, -7.096], [-0.022, 8.02, -7.106], [-4.102, 8.041, -7.086], [-7.994, 4.025, -7.092], [0.007, 10.026, -5.676], [-4.013, 6.022, -5.677], [-4.018, 10.046, -5.67], [0.004, 2.032, -5.696], [-0.002, 6.001, -5.701], [2.007, 6.02, -4.257], [-2.007, 2.007, -4.257], [-2.007, 6.02, -4.257], [-2.007, 10.033, -4.257], [-6.02, 6.02, -4.257], [2.007, 8.027, -2.838], [-2.007, 4.013, -2.838], [-2.007, 8.027, -2.838], [-6.02, 4.013, -2.838], [-6.02, 8.027, -2.838], [-4.013, 8.027, -1.419], [0.0, 0.0, -1.419], [0.0, 4.013, -1.419], [0.0, 8.027, -1.419], [-4.013, 4.013, -1.419], [-4.013, 10.033, 0.0], [0.0, 2.007, 0.0], [0.0, 6.02, 0.0], [0.0, 10.033, 0.0], [-4.013, 6.02, 0.0], [-2.007, 6.02, 1.419], [-2.007, 10.033, 1.419], [-6.02, 6.02, 1.419], [2.007, 6.02, 1.419], [-2.007, 2.007, 1.419], [-2.007, 8.027, 2.838], [-6.02, 4.013, 2.838], [-6.02, 8.027, 2.838], [2.007, 8.027, 2.838], [-2.007, 4.013, 2.838], [0.0, 4.013, 4.257], [0.0, 8.027, 4.257], [-4.013, 4.013, 4.257], [-4.013, 8.027, 4.257], [0.0, 0.0, 4.257], [-0.066, 6.058, 5.672], [-0.01, 9.995, 5.663], [-4.094, 6.041, 5.812], [-3.999, 10.042, 5.728], [-0.081, 1.986, 5.683], [-2.055, 1.201, 6.925], [1.957, 6.702, 6.913], [-1.937, 9.384, 7.017], [-2.024, 6.844, 7.032], [-6.26, 6.039, 7.271], [-3.975, 4.385, 9.109], [1.211, 3.535, 9.261], [-6.94, 4.628, 9.28], [-3.908, 7.383, 9.263], [-1.015, 9.657, 9.335], [-1.2, 6.57, 9.357], [1.918, 6.359, 9.342], [-1.892, 1.435, 9.359], [0.512, 8.022, 11.142], [3.31, 7.638, 11.198], [0.122, 5.223, 11.209], [-5.502, 6.012, 11.215], [-0.266, 2.389, 11.214], [-5.108, 8.8, 11.232], [-3.12, 2.792, 11.24], [-5.895, 3.21, 11.244], [-2.286, 8.39, 11.251], [-2.726, 5.615, 11.26], [-1.492, 3.997, 12.023], [-3.498, 10.026, 12.028], [1.701, 6.418, 12.091], [-1.892, 1.176, 12.096], [-4.328, 4.399, 12.109], [-7.122, 4.826, 12.104], [1.337, 3.606, 12.103], [-0.67, 9.617, 12.108], [-1.087, 6.818, 12.115], [-3.9, 7.197, 12.118], [-1.692, 2.599, 13.741], [-3.302, 11.426, 13.748], [1.918, 7.813, 13.744], [-1.29, 5.401, 13.747], [-3.699, 8.622, 13.755], [1.52, 5.009, 13.754], [-6.91, 6.213, 13.76], [-0.887, 8.216, 13.758], [-4.504, 2.996, 13.766], [-4.103, 5.804, 13.774], [-0.088, 3.802, 14.609], [0.313, 6.608, 14.614], [-2.494, 7.009, 14.625], [-5.302, 7.414, 14.624], [0.719, 9.417, 14.615], [-2.098, 9.821, 14.617], [-4.902, 10.222, 14.611], [-2.895, 4.198, 14.616], [-5.712, 4.601, 14.625], [-0.49, 0.991, 14.614], [-5.102, 8.818, 16.31], [3.326, 7.613, 16.306], [0.516, 8.015, 16.305], [-2.296, 8.417, 16.31], [-0.286, 2.395, 16.305], [-3.098, 2.797, 16.307], [-5.909, 3.198, 16.312], [0.113, 5.205, 16.305], [-2.697, 5.606, 16.312], [-5.504, 6.008, 16.314], [1.32, 3.596, 17.164], [1.721, 6.408, 17.162], [-1.092, 6.81, 17.167], [-3.9, 7.211, 17.177], [-1.892, 1.189, 17.162], [-0.69, 9.62, 17.166], [-3.499, 10.019, 17.176], [-1.494, 3.999, 17.166], [-4.305, 4.402, 17.173], [-7.111, 4.799, 17.174], [-3.699, 8.615, 18.866], [-3.297, 11.424, 18.873], [1.923, 7.813, 18.851], [-0.891, 8.219, 18.849], [-6.905, 6.199, 18.858], [-1.694, 2.595, 18.849], [-4.508, 3.002, 18.861], [1.518, 5.001, 18.847], [-1.296, 5.407, 18.855], [-4.102, 5.806, 18.874]]}, "structure_relaxed_in_r2scan": {"lattice_angstrom": [[4.013, 8.027, 0.0], [-8.027, 4.013, 0.0], [0.159, 2.663, 35.338]], "species": ["C", "C", "C", "C", "C", "C", "C", "C", "C", "C", "W", "W", "W", "W", "W", "W", "W", "W", "W", "W", "C", "C", "C", "C", "C", "C", "C", "C", "C", "Ge", "Ge", "Ge", "Ge", "Ge", "Ge", "Ge", "Ge", "Ge", "Ge", "Ge", "Ge", "Ge", "Ge", "Ge", "Ge", "Ge", "Ge", "Ge", "Ge", "Ge", "Ge", "Ge", "Ge", "Ge", "Ge", "Ge", "Ge", "Ge", "Ge", "Ge", "Ge", "Ge", "Ge", "Ge", "Ge", "Ge", "Ge", "Ge", "Ge", "Ge", "Ge", "Ge", "Ge", "Ge", "Ge", "Ge", "Ge", "Ge", "Ge", "Ge", "Ge", "Ge", "Ge", "Ge", "Ge", "Ge", "Ge", "Ge", "Ge", "Ge", "Ge", "Ge", "Ge", "Ge", "Ge", "Ge", "Ge", "Ge", "Ge", "Ge", "Ge", "Ge", "Ge", "Ge", "Ge", "Ge", "Ge", "Ge", "W", "W", "W", "W", "W", "W", "W", "W", "W", "W", "C", "C", "C", "C", "C", "C", "C", "C", "C", "C", "W", "W", "W", "W", "W", "W", "W", "W", "W", "W", "C", "C", "C", "C", "C", "C", "C", "C", "C", "C", "W", "W", "W", "W", "W", "W", "W", "W", "W", "W", "C", "C", "C", "C", "C", "C", "C", "C", "C", "C", "W", "W", "W", "W", "W", "W", "W", "W", "W", "W"], "cartesian_positions_angstrom": [[-0.294, 1.136, -15.675], [0.094, 3.956, -15.663], [0.515, 6.768, -15.65], [0.893, 9.577, -15.639], [-5.512, 4.754, -15.616], [-5.11, 7.575, -15.623], [-2.3, 7.171, -15.605], [-2.709, 4.349, -15.619], [-4.727, 10.371, -15.616], [-1.911, 9.975, -15.582], [0.311, 5.348, -14.03], [3.492, 7.788, -14.02], [0.728, 8.198, -14.018], [-0.103, 2.541, -13.994], [-5.343, 6.169, -13.964], [-2.472, 5.756, -13.955], [-4.935, 8.939, -13.958], [-2.879, 2.96, -13.923], [-5.728, 3.367, -13.903], [-2.105, 8.551, -13.896], [-1.717, 1.271, -13.293], [-6.936, 4.966, -13.2], [-0.809, 6.952, -13.169], [-1.254, 4.136, -13.192], [1.469, 3.823, -13.176], [-3.411, 10.189, -13.138], [-0.503, 9.78, -13.134], [-3.715, 7.298, -13.145], [-4.094, 4.622, -13.143], [0.07, 3.961, -11.614], [-3.948, 5.968, -11.55], [0.177, 1.085, -11.382], [-3.907, 10.56, -11.239], [-0.158, 6.928, -11.273], [-0.084, 9.478, -11.212], [-5.944, 5.943, -9.984], [1.96, 6.108, -10.086], [-1.936, 1.93, -10.078], [-2.039, 6.075, -9.925], [-2.002, 10.034, -9.784], [1.995, 4.034, -8.652], [-1.965, 3.969, -8.615], [2.022, 8.032, -8.513], [-5.918, 4.033, -8.432], [-2.104, 8.016, -8.42], [0.019, 4.011, -7.162], [-3.917, 4.002, -7.07], [-0.006, 8.011, -7.099], [-4.107, 8.04, -7.068], [-8.003, 4.03, -7.093], [0.01, 10.016, -5.671], [-4.014, 6.02, -5.67], [-4.021, 10.053, -5.669], [0.005, 2.026, -5.688], [0.002, 6.0, -5.692], [2.007, 6.02, -4.257], [-2.007, 2.007, -4.257], [-2.007, 6.02, -4.257], [-2.007, 10.033, -4.257], [-6.02, 6.02, -4.257], [2.007, 8.027, -2.838], [-2.007, 4.013, -2.838], [-2.007, 8.027, -2.838], [-6.02, 4.013, -2.838], [-6.02, 8.027, -2.838], [-4.013, 8.027, -1.419], [0.0, 0.0, -1.419], [0.0, 4.013, -1.419], [0.0, 8.027, -1.419], [-4.013, 4.013, -1.419], [-4.013, 10.033, 0.0], [0.0, 2.007, 0.0], [0.0, 6.02, 0.0], [0.0, 10.033, 0.0], [-4.013, 6.02, 0.0], [-2.007, 6.02, 1.419], [-2.007, 10.033, 1.419], [-6.02, 6.02, 1.419], [2.007, 6.02, 1.419], [-2.007, 2.007, 1.419], [-2.007, 8.027, 2.838], [-6.02, 4.013, 2.838], [-6.02, 8.027, 2.838], [2.007, 8.027, 2.838], [-2.007, 4.013, 2.838], [0.0, 4.013, 4.257], [0.0, 8.027, 4.257], [-4.013, 4.013, 4.257], [-4.013, 8.027, 4.257], [0.0, 0.0, 4.257], [-0.017, 6.055, 5.668], [0.043, 9.994, 5.663], [-4.048, 6.05, 5.79], [-3.994, 10.041, 5.714], [-0.01, 1.983, 5.692], [-1.995, 1.22, 6.942], [1.986, 6.715, 6.914], [-1.929, 9.376, 6.937], [-1.968, 6.83, 6.994], [-6.152, 6.081, 7.293], [-3.794, 4.46, 9.083], [1.1, 3.503, 9.286], [-6.745, 4.311, 9.096], [-4.054, 7.445, 9.193], [-1.292, 9.922, 9.245], [-1.311, 6.628, 9.37], [1.871, 6.308, 9.331], [-1.906, 1.416, 9.379], [0.471, 8.016, 11.191], [3.255, 7.638, 11.199], [0.066, 5.218, 11.22], [-5.568, 6.009, 11.229], [-0.341, 2.422, 11.239], [-5.161, 8.812, 11.246], [-3.182, 2.803, 11.217], [-5.969, 3.236, 11.289], [-2.335, 8.406, 11.22], [-2.778, 5.599, 11.259], [-1.557, 4.003, 12.045], [-3.563, 10.03, 12.041], [1.655, 6.434, 12.098], [-1.95, 1.186, 12.082], [-4.374, 4.412, 12.103], [-7.198, 4.838, 12.082], [1.276, 3.612, 12.101], [-0.73, 9.609, 12.081], [-1.138, 6.825, 12.09], [-3.948, 7.213, 12.091], [-1.751, 2.605, 13.759], [-3.36, 11.435, 13.772], [1.865, 7.821, 13.762], [-1.346, 5.414, 13.764], [-3.756, 8.623, 13.765], [1.465, 5.015, 13.778], [-6.968, 6.219, 13.778], [-0.944, 8.222, 13.766], [-4.559, 3.003, 13.785], [-4.155, 5.814, 13.786], [-0.144, 3.807, 14.624], [0.26, 6.618, 14.628], [-2.546, 7.019, 14.627], [-5.357, 7.421, 14.633], [0.662, 9.426, 14.626], [-2.151, 9.828, 14.626], [-4.96, 10.23, 14.626], [-2.95, 4.21, 14.626], [-5.765, 4.612, 14.637], [-0.548, 1.002, 14.626], [-5.154, 8.824, 16.315], [3.274, 7.62, 16.31], [0.461, 8.024, 16.304], [-2.352, 8.425, 16.311], [-0.342, 2.403, 16.307], [-3.155, 2.807, 16.307], [-5.965, 3.208, 16.316], [0.06, 5.212, 16.306], [-2.752, 5.616, 16.312], [-5.558, 6.014, 16.317], [1.266, 3.604, 17.162], [1.666, 6.417, 17.16], [-1.145, 6.819, 17.156], [-3.952, 7.222, 17.174], [-1.945, 1.199, 17.153], [-0.746, 9.631, 17.166], [-3.552, 10.028, 17.174], [-1.548, 4.011, 17.155], [-4.358, 4.411, 17.173], [-7.164, 4.81, 17.177], [-3.75, 8.625, 18.86], [-3.345, 11.433, 18.868], [1.87, 7.822, 18.835], [-0.948, 8.23, 18.837], [-6.954, 6.208, 18.851], [-1.746, 2.606, 18.829], [-4.567, 3.011, 18.854], [1.469, 5.007, 18.838], [-1.352, 5.419, 18.839], [-4.157, 5.816, 18.869]]}}], "notes_on_the_results": {"notes": ["at electron barriers under 0.28 eV the Fermi level is inside r²SCAN's own conduction band, whose electrons may hold the barrier up", "the search could add or remove atoms at the chemical potentials given, as if from a reservoir, and the interface energy includes what that gained; had the two crystals been their only source, with pure elements left over, the same cells would give 2.64 J/m², or less if those elements reacted in turn"]}, "run_times": ["structure search with the learned potential PET-MAD, 5 runs (138 to 185 atoms): 666 to 1,108 s each on 16 vCPUs (AMD EPYC).", "r²SCAN relaxation in our DFT code, 2 runs (154 to 178 atoms): 277 to 478 s each on 16 vCPUs (AMD EPYC).", "r²SCAN single point in our DFT code (154 atoms): 1,266 s on 16 vCPUs (Intel Xeon).", "r²SCAN single point in our DFT code (178 atoms): 162 s on 60 vCPUs (AMD EPYC)."]}